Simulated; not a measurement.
{"formula": "C12H7N3OS", "space_group": "Cc", "property": "spin–orbit splittings at the band edges", "method": {"name": "r²SCAN with spin–orbit coupling", "program": "dft", "known_error": "In our tests on 11 semiconductors with no atom heavier than tellurium, r²SCAN's split-off energies were typically 5% under the measured ones (in Carrier and Wei, arXiv:cond-mat/0403409), while its gaps are usually too narrow, and its spin splittings have had only one test against measurement (Sakano et al., arXiv:1205.3005)."}, "notes": ["The bands, and so the gap, were made self-consistent with spin–orbit coupling, with no atom moved.", "Coordinates of k are in the reciprocal axes of the conventional cell.", "The remaining notes are on the crystal's structure and ground state.", "In a crystal of molecules, the gap in r²SCAN+rVV10 was typically 35 to 45% narrower than by G₀W₀ in our tests."], "structure": {"cell": {"a": 16.902, "b": 9.311, "c": 6.882, "beta": 103.66}, "sites": [["C", "4a", 0, 0.0442, 0], ["C", "4a", 0.0066, 0.2859, 0.1302], ["C", "4a", 0.0809, 0.0523, 0.9901], ["C", "4a", 0.0875, 0.2957, 0.1207], ["C", "4a", 0.0993, 0.3134, 0.6675], ["C", "4a", 0.1231, 0.1788, 0.0498], ["C", "4a", 0.1851, 0.3024, 0.714], ["C", "4a", 0.2242, 0.3615, 0.5722], ["C", "4a", 0.2337, 0.2437, 0.8868], ["C", "4a", 0.2669, 0.1291, 0.1978], ["C", "4a", 0.3496, 0.1413, 0.1554], ["C", "4a", 0.463, 0.3396, 0.5697], ["H", "4a", 0.1113, 0.0364, 0.4358], ["H", "4a", 0.1228, 0.3919, 0.1669], ["H", "4a", 0.3731, 0.0335, 0.1419], ["H", "4a", 0.3915, 0.1983, 0.2751], ["H", "4a", 0.3998, 0.3482, 0.5767], ["H", "4a", 0.4661, 0.4464, 0.9555], ["H", "4a", 0.4785, 0.1237, 0.687], ["O", "4a", 0.252, 0.0753, 0.3449], ["N", "4a", 0.0293, 0.3281, 0.6146], ["N", "4a", 0.2071, 0.1874, 0.0424], ["N", "4a", 0.2565, 0.41, 0.4562], ["S", "4a", 0.3385, 0.2364, 0.9227]], "relaxed_in": "r²SCAN+rVV10", "starting_structure": "a measured one from the Crystallography Open Database"}, "values": {"r²SCAN_gap_without_the_coupling_eV": 3.13, "r²SCAN_gap_with_the_coupling_eV": 3.13, "valence_top_at": "zone-boundary point k = (1, 0, 0)", "conduction_bottom_at": "Γ", "valence_spin_splitting_meV": 0, "valence_spin_splitting_coefficient_α_eV_Å": "under 0.05", "conduction_spin_splitting_meV": 0, "conduction_spin_splitting_coefficient_α_eV_Å": "under 0.05"}, "ground_state": {"method": "r²SCAN+rVV10", "program": "dft", "energy_above_hull_meV_per_atom": 303, "magnetic_order": "none"}, "notes_on_the_results": {"notes": ["Without the coupling, neither edge is a threefold level that lies clear of the other bands, so no split-off energy is given.", "Spins at the valence edge: the band's two branches lie within 1 meV of each other. Near the zone-boundary point k = (1, 0, 0) they have no splitting that is linear in k, or one with a coefficient under 0.05 eV Å.", "Spins at the conduction edge: the band's two branches lie within 1 meV of each other. Near Γ they have no splitting that is linear in k, or one with a coefficient under 0.05 eV Å."]}, "run_times": {"this_property": ["r²SCAN single point, 2 runs (48 atoms): 10 s (24 k-points) and 17 s (75 k-points) on 16 vCPUs (AMD EPYC).", "r²SCAN single point with band energies, 2 runs (48 atoms, 24 k-points): 13 s (bands at 10 k-points) and 32 s (bands at 65 k-points) on 16 vCPUs (AMD EPYC).", "r²SCAN+SOC single point with band energies (48 atoms, 24 k-points, with a search for the band edges over many further k-points): 1.7 min on 16 vCPUs (AMD EPYC).", "Together these used 46 vCPU-minutes."]}}